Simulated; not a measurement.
{"formula": "EuCuScSeS2", "space_group": "Cmcm", "property": "orbital make-up of the electronic states", "method": {"name": "r²SCAN, with Löwdin's projections of the states", "program": "our DFT code", "known_error": "In our tests on 61 crystals, our DFT code and VASP agreed within 0.05 eV on a centre and 1 point on a share nine times in ten, but another choice of orbitals often changes a share by 10 to 60% of itself, and typically moves a centre by 0.1 eV, or by 0.3 for an early metal's d and 0.7 for a metal's p."}, "notes": ["Our DFT code projects the states on free atoms' orbitals, made orthogonal by Löwdin's method, and our own script averages over energy, so counts and shares are approximate.", "A shell's centre is the mean energy of the middle 80% of its filled states, over all its element's atoms, and its marks are the means around their 10% and 90% points. Its count includes its share of the bonds, so a formally empty shell has one too.", "Energies are from the valence-band top, and states are counted down to −12 eV, or −17 for Eu 5d, Sc 3d, Se 4p and S 3p. A shell may have gaps between its marks, so its centre is a mean and needn't be a level. Weight in a distant band can pull a mark far out, and the centre too.", "The shares of the highest filled and the lowest empty state are means over any states that are degenerate with them. Those within 0.3 eV can differ, since a flatter band nearby can outweigh that state.", "The rest of the states lies in shells that aren't named, such as most elements' outer s, or in no orbital, as between the atoms. Most metals' empty p shells aren't projected on, so their neighbours' counts and shares take in part of that weight.", "The d shells of Eu and Sc are wide enough to take in part of the neighbours' states, so their weight in the filled states can be too high.", "These states are calculated without spin–orbit coupling, which would split Eu 4f and Se 4p.", "The remaining notes are on the crystal's structure and ground state.", "r²SCAN can make the volume of a compound of divalent Eu 5% too small.", "r²SCAN puts europium's filled 4f states too high, so the real gap may be much wider than r²SCAN's.", "r²SCAN can choose the wrong magnetic order, or give one to a crystal that really has none."], "caution": "The crystal's structure or ground state is in some doubt; see the notes after the results.", "structure": {"cell": {"a": 3.843, "b": 12.97, "c": 10.007}, "sites": [["Eu", "4c", 0, 0.2352, 0.25], ["Cu", "4c", 0, 0.5278, 0.25], ["Sc", "4a", 0, 0, 0], ["Se", "4c", 0, 0.9145, 0.25], ["S", "8f", 0, 0.3703, 0.5641]], "relaxed_in": "r²SCAN", "starting_structure": "a calculated one from the Open Quantum Materials Database"}, "values": {"filled_shells": {"Eu 5d": {"electrons_per_atom": 1.4, "centre_eV": null, "lower_mark_eV": null, "upper_mark_eV": -2.0}, "Eu 4f": {"electrons_per_atom": 6.9, "centre_eV": -0.14, "lower_mark_eV": -0.2, "upper_mark_eV": -0.1}, "Cu 3d": {"electrons_per_atom": 9.7, "centre_eV": -3.25, "lower_mark_eV": -4.8, "upper_mark_eV": -1.9}, "Sc 3d": {"electrons_per_atom": 1.7, "centre_eV": null, "lower_mark_eV": null, "upper_mark_eV": -1.7}, "Se 4p": {"electrons_per_atom": 4.8, "centre_eV": -4.27, "lower_mark_eV": -6.0, "upper_mark_eV": -1.8}, "S 3p": {"electrons_per_atom": 4.8, "centre_eV": -4.14, "lower_mark_eV": -5.7, "upper_mark_eV": -2.1}}, "shares_within_0.3_eV_of_the_valence_band_top_percent": {"Eu 4f": 97, "Sc 3d": 1, "S 3p": 1, "Eu 5d": 1}, "shares_within_0.3_eV_of_the_conduction_band_bottom_percent": {"Sc 3d": 51, "Eu 5d": 19, "Eu 4f": 15, "S 3p": 4, "Cu 3d": 3, "Se 4p": 2, "the rest": 5}, "shares_of_the_highest_filled_state_percent": {"Eu 4f": 89, "Se 4p": 6, "Cu 3d": 3, "Eu 5d": 1}, "shares_of_the_lowest_empty_state_percent": {"Eu 4f": 43, "Sc 3d": 27, "Eu 5d": 18, "Cu 3d": 3, "Se 4p": 3, "S 3p": 2, "the rest": 4}, "other_spins_edge_below_the_valence_band_top_eV": 0.94, "other_spins_edge_above_the_conduction_band_bottom_eV": 0.01, "top_and_bottom_have_opposite_spins": false}, "ground_state": {"method": "r²SCAN", "program": "our DFT code", "energy_above_hull_meV_per_atom": 22, "magnetic_order": "ferromagnetic", "kind_of_order_is_decided_in_this_method": false}, "notes_on_the_results": {"notes": ["Part of Eu 5d lies far down, among the s bands, which pull its lower mark down to −14.0 eV, and can pull its centre too, which comes out at −5.80 eV, so neither is given as a value.", "Part of Sc 3d lies far down, among the s bands, which pull its lower mark down to −9.8 eV, and can pull its centre too, which comes out at −3.99 eV, so neither is given as a value.", "The remaining notes are on the crystal's structure and ground state.", "The magnetic order is undecided, since the lowest states are too close to rank with confidence."]}, "run_times": {"this_property": ["Our DFT code, r²SCAN single point with density of states (12 atoms, 192 k-points, 1,350-point k-mesh for the density of states, spin-polarised): 1.7 min on 16 vCPUs (Intel Xeon)."]}}